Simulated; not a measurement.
{"formula": "AuInCr4S8", "space_group": "F-43m", "property": "relaxed structure and formation energy", "method": {"name": "r²SCAN", "program": "dft", "known_error": "On compounds other than oxides and halides in our tests, it missed measured formation enthalpies by 0.06 eV per atom and volumes by 1.6% on average. Its competing phases and elements may have used any of our builds. Put on one zero, their energies agreed within 0.13 meV per atom in nine of ten, but about one magnetic run in fifty ended in another state."}, "notes": ["A learned potential took the relaxation's first steps, and DFT finished it. No distortion of lower symmetry was looked for, except any that an order of spins or orbitals brings, so the crystal may be unstable against one.", "The values with spin–orbit coupling rest on a further run, with no atom moved and the spins started along c. All the others leave it out.", "The hull is built from a list of measured and predicted phases of these elements, in the same method. Most of those were relaxed by a learned potential and then loosely by DFT, which in a few left the potential's cell as it was.", "In our tests the cohesive energies of 22 transition metals missed by 0.4 eV per atom on average, and a compound carries its elements' errors in proportion.", "A label such as S1 counts that element's sites, in the structure's order.", "Our list of phases has no other structure of this formula, so none was compared.", "r²SCAN can choose the wrong magnetic order, or give one to a crystal that really has none."], "caution": "Some of these results are doubtful; see the notes after them.", "structure": {"cell": {"a": 10.216}, "sites": [["Au", "4a", 0, 0, 0], ["In", "4c", 0.25, 0.25, 0.25], ["Cr", "16e", 0.6288, 0.6288, 0.6288], ["S", "16e", 0.3891, 0.3891, 0.3891], ["S", "16e", 0.8614, 0.8614, 0.8614]], "relaxed_in": "r²SCAN", "before_relaxation": {"source": "a guess, made by putting other elements into another crystal's structure, and relaxing or resizing it with learned potentials", "space_group": "F-43m", "cell": {"a": 10.227}, "sites": [["Au", "4a", 0, 0, 0], ["In", "4c", 0.25, 0.25, 0.25], ["Cr", "16e", 0.629, 0.629, 0.629], ["S", "16e", 0.389, 0.389, 0.389], ["S", "16e", 0.8614, 0.8614, 0.8614]]}}, "values": {"formation_energy_eV_per_atom": -0.916, "energy_above_hull_meV_per_atom": 0, "cohesive_energy_eV_per_atom": 4.02, "band_gap_eV": 0.38, "gap_is_direct": true, "least_direct_gap_eV": 0.38, "density_g_per_cm3": 4.84, "volume_Å3_per_atom": 19.04, "magnetic_order": "ferromagnetic", "kind_of_order_is_decided_in_this_method": true, "net_moment_μB_per_formula_unit": 12.0, "formation_energy_with_spin_orbit_eV_per_atom": -0.915, "band_gap_with_spin_orbit_eV": 0.33, "dimensions_of_bonding": 3, "is_polar": false, "nearest_neighbours_Å": {"Cr–S": 2.38, "Au–S": 2.45, "In–S": 2.46}, "neighbours": {"Au": "4 S at 2.45 Å [AuS₄ tetrahedron]", "In": "4 S at 2.46 Å [InS₄ tetrahedron]", "Cr": "6 S (3 at 2.38 and 3 at 2.46 Å) [CrS₆ octahedron, angles 81 to 97°]", "S1": "1 In at 2.46 Å and 3 Cr at 2.46 Å", "S2": "3 Cr at 2.38 Å and 1 Au at 2.45 Å"}, "shortest_distances_of_other_pairs_Å": {"Cr–Cr": 3.5}, "lowest_mixture_of_other_formulas": [{"formula": "Cr2S3", "space_group": "R-3", "share_of_atoms": 0.536, "formation_energy_eV_per_atom": -1.044, "structure_is_from": "the Materials Project"}, {"formula": "AuCrS2", "space_group": "R-3m", "share_of_atoms": 0.286, "formation_energy_eV_per_atom": -0.756}, {"formula": "In2S3", "space_group": "I4_1/amd", "share_of_atoms": 0.179, "formation_energy_eV_per_atom": -0.767, "structure_is_from": "the Materials Project"}], "energy_above_that_mixture_meV_per_atom": -3}, "notes_on_the_results": {"notes": ["Through its 4 S, Au shares corners with 12 Cr. Through its 4 S, In shares corners with 12 Cr. Through its 6 S, Cr shares edges with 6 Cr, and corners with 3 Au and 3 In.", "The formation energy is relative to fcc Au, tetragonal In, antiferromagnetic bcc Cr and orthorhombic S₈.", "The relaxed crystal is itself among the listed phases, one built by analogy with a form of AgInCr₄S₈.", "The gap depends on the magnetic order: on the k-points of the final runs in r²SCAN, an order with opposed spins at +5.5 meV per Cr has a gap about 0.8 eV wider than the given order's.", "The band gap is direct, at Γ. Both edges of the gap belong to the minority spin.", "Spin–orbit coupling changes the gap by at most a third, and on average narrows the direct gaps by under a third of the least one, so the bands are taken not to be inverted by it.", "Without a U, the gap in r²SCAN of a compound with moments on an open d shell can be several times too narrow."]}, "run_times": {"relaxation_and_ground_state": ["The learned potential PET-OMat, first guess at the structure, which DFT may not use (14 atoms): 8 s on 4 vCPUs (Intel Xeon).", "r²SCAN single point, 9 runs: from 10 s (14 atoms, 4×4×4 k-mesh, light settings) to 43 s (28 atoms, 32 k-points, spin-polarised, light settings) on 4 vCPUs (AMD EPYC), summing to 3.9 min.", "r²SCAN single point, 2 runs (28 atoms, spin-polarised): 16 s (32 k-points, light settings) and 19 s (108 k-points) on 16 vCPUs (AMD EPYC).", "r²SCAN relaxation (14 atoms, 4×4×4 k-mesh, spin-polarised, 6 steps): 13 s on 16 vCPUs (AMD EPYC).", "r²SCAN single point with band energies (14 atoms, 6×6×6 k-mesh, bands at 33 k-points, spin-polarised): 17 s on 16 vCPUs (AMD EPYC).", "r²SCAN single point with band energies, 3 runs (14 atoms, spin-polarised): from 25 s (4×4×4 k-mesh, bands at 12 k-points) to 32 s (6×6×6 k-mesh, bands at 2 k-points) on 4 vCPUs (AMD EPYC), summing to 88 s.", "r²SCAN+SOC single point with band energies, 2 runs (14 atoms, 4×4×4 k-mesh): 1.9 min (bands at 12 k-points) and 3.0 min (with a search for the band edges over many further k-points) on 16 vCPUs (AMD EPYC).", "Together these used 2.0 vCPU-hours."]}}